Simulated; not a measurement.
{"formula": "AgAsSe2", "space_group": "P4mm", "property": "phonon spectrum", "method": {"name": "harmonic phonons by finite displacements in r²SCAN", "program": "Our DFT code for the forces and phonopy 4.13 for the interpolation, with our own scripts for the force constants and sums", "known_error": "In our tests of r²SCAN, 11 of 136 crystals with a measured structure had an imaginary mode, and in 7 crystals whose lowest mode was at 20i to 73i cm⁻¹, VASP's lay within 9 cm⁻¹ of it."}, "notes": ["The force constants are from frozen waves at 6 distinct wavevectors, on a superlattice that is at least 7 Å across.", "The electrons are smeared by 0.15 eV, which weakens any anomaly that comes from the Fermi surface.", "The zone's boundary is listed only where a wave doubles the cell.", "In a metal an imaginary mode can depend on the functional: in our test on a compound without moments, one of about 70i cm⁻¹ in r²SCAN was a real 75 in PBEsol.", "The k-points can move a metal's low modes far: in our tests a denser mesh raised one by half in one metal, and made a large imaginary one real in another.", "The dispersion's lines are in the reciprocal axes of the conventional cell, and run from Γ up to the wave that doubles the primitive cell. A point with * is interpolated, which is least sure for the lowest branches, and can make a real mode imaginary. On a superlattice under 10 Å across, a low mode with * can be off by half or more, as one was in our test of HfVGe.", "A negative frequency is an imaginary one.", "The remaining notes are on the crystal's structure and ground state.", "r²SCAN puts Cu's and Ag's filled d levels too high, so such a compound's gap is typically 0.6 to 1.1 eV too narrow, and can close."], "caution": "Some of these results are doubtful; see the notes after them.", "structure": {"cell": {"a": 3.843, "c": 6.132}, "sites": [["Ag", "1a", 0, 0, 0], ["As", "1b", 0.5, 0.5, 0.4937], ["Se", "1a", 0, 0, 0.5668], ["Se", "1b", 0.5, 0.5, 0.1118]], "relaxed_in": "r²SCAN", "starting_structure": "a calculated one from the Alexandria database"}, "values": {"has_imaginary_modes": true, "most_imaginary_frequency_cm-1": -114, "most_imaginary_at": "Z", "highest_frequency_cm-1": 269, "optical_frequencies_at_gamma_cm-1": [-113, -113, 45, 45, 97, 126, 126, 150, 265], "frequencies_at_zone_boundary_cm-1": {"Z": [-114, -114, 26, 26, 51, 51, 65, 84, 126, 126, 152, 269], "A": [-72, -72, 47, 47, 63, 83, 103, 103, 144, 149, 149, 254], "M": [-62, -62, 44, 44, 62, 81, 97, 97, 143, 148, 148, 252], "R": [55, 57, 72, 73, 102, 109, 123, 130, 148, 150, 189, 260], "X": [63, 64, 71, 72, 100, 109, 125, 132, 150, 151, 180, 257]}, "dispersion_cm-1": {"(ζ, 0, 0)": {"ζ = 0": [-113, -113, 0, 0, 0, 45, 45, 97, 126, 126, 150, 265], "ζ = 1/8*": [-97, -87, 10, 28, 43, 60, 73, 97, 123, 128, 150, 264], "ζ = 1/4*": [-42, 28, 47, 65, 72, 89, 94, 115, 117, 137, 153, 261], "ζ = 3/8*": [49, 55, 72, 76, 97, 100, 124, 124, 133, 149, 169, 258], "ζ = 1/2": [63, 64, 71, 72, 100, 109, 125, 132, 150, 151, 180, 257]}, "(ζ, ζ, 0)": {"ζ = 0": [-113, -113, 0, 0, 0, 45, 45, 97, 126, 126, 150, 265], "ζ = 1/8*": [-78, -66, 22, 33, 55, 74, 86, 96, 121, 130, 150, 263], "ζ = 1/4*": [40, 44, 52, 72, 86, 91, 101, 117, 121, 143, 149, 258], "ζ = 3/8*": [13, 43, 45, 56, 62, 83, 106, 113, 136, 146, 148, 254], "ζ = 1/2": [-62, -62, 44, 44, 62, 81, 97, 97, 143, 148, 148, 252]}, "(0, 0, ζ)": {"ζ = 0": [-113, -113, 0, 0, 0, 45, 45, 97, 126, 126, 150, 265], "ζ = 1/8*": [-113, -113, 11, 11, 22, 46, 46, 96, 126, 126, 150, 265], "ζ = 1/4*": [-113, -113, 19, 19, 42, 48, 48, 93, 126, 126, 151, 267], "ζ = 3/8*": [-114, -114, 24, 24, 50, 50, 58, 88, 126, 126, 151, 269], "ζ = 1/2": [-114, -114, 26, 26, 51, 51, 65, 84, 126, 126, 152, 269]}}, "density_of_states": {"bin_width_cm-1": 20, "percent_of_modes": [1, 5, 15, 13, 12, 12, 14, 13, 2, 0, 0, 0, 5, 3], "percent_imaginary": 5.2}, "mean_frequency_cm-1": null, "zero_point_energy_meV_per_atom": null, "vibrational_entropy_J_per_K_mol_atoms": null, "isochoric_heat_capacity_J_per_K_mol_atoms": null}, "ground_state": {"method": "r²SCAN", "program": "our DFT code", "energy_above_hull_meV_per_atom": 43, "magnetic_order": "none"}, "notes_on_the_results": {"notes": ["The imaginary modes weren't calculated again with more k-points, although too few can make one where the bands are steep.", "There are imaginary modes at 4 of the 6 wavevectors that were calculated. The lowest calculated mode is 114i cm⁻¹ at Z. It has 51% of its kinetic energy on Se and 49% on As, and moves the atoms mostly perpendicular to c. So the crystal, as calculated, would distort at 0 K, unless zero-point motion prevents it. Heat can make such a structure stable, which harmonic phonons can't show.", "The sums over the modes don't count as values, since they need every mode to be real. With every imaginary mode, which is 5.2% of all, taken as a real one of the same size, the sums over the zone give a mean frequency of 108 cm⁻¹, a zero-point energy of 20.1 meV per atom, and at 298 K an entropy of 45.4 and a heat capacity of 24.2 J/(K·mol of atoms). The lowest gap in the spectrum runs from 189 to 252 cm⁻¹.", "It's calculated as a metal, without LO–TO splitting, so if the real crystal has a gap, the top of each band of modes may be too low.", "The remaining notes are on the crystal's structure and ground state.", "The crystal lies 43 meV per atom above another structure of this formula, one built by analogy with a form of AgAsS₂, in space group R-3."]}, "run_times": {"this_property": ["Our DFT code, r²SCAN single point (4 atoms, 1,536 k-points): 45 s on 4 vCPUs (Intel Xeon).", "Our DFT code, r²SCAN single point, 26 runs: from 24 s to 78 s (both of those: 8 atoms, 768 k-points) on 16 vCPUs, summing to 20 min.", "phonopy, phonon spectrum and thermal properties from given force constants (4 atoms): 1 s on 4 vCPUs (AMD EPYC).", "phonopy, phonon density of states from given force constants (4 atoms): 2 s on 4 vCPUs (AMD EPYC).", "phonopy, phonon dispersion from given force constants (4 atoms): 2 s on 4 vCPUs (AMD EPYC).", "Together these used 5.4 vCPU-hours."]}}